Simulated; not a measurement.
{"subject": "Diffusion of one Mn adatom on Ag(110)", "series": ["Adatoms on Ag(110), in which the adatom changes", "Mn adatoms on metals' fcc (110) faces, in which the substrate's metal changes"], "substrate": "The cell has Ag₈₄ and one adatom, in 11.53 × 12.23 Å at 90°, and is 24.1 Å high. It was cut from the fcc crystal (a = 4.077 Å in r²SCAN+rVV10), with close-packed rows along x, and its lowest 36 atoms are held. The clean slab was relaxed in each semilocal method, also from one random shake, which found nothing lower by over 0.02 eV. No other reconstruction was tried, whatever the real face does.", "method": {"r²SCAN+rVV10": "Plane-wave PAW in the DFT code, with a cutoff of 510 eV (the middle of a smooth one), 3 × 3 k-points centred on Γ, Gaussian smearing of 0.15 eV extrapolated to zero, and a dipole correction. Spin is collinear, with a free moment. Each site and saddle is converged to 0.03 eV/Å on DFT's own forces, and each saddle's DFT curvature along its path is negative or nearly zero, unless a doubt says otherwise. Forces had an SCF tolerance of 1e-6 eV an atom, which is looser than the default. Each energy had the default, and the program's search for lower electronic states.", "PBEsol": "Converged in the same way at its own lattice constant (-0.6%), with a cutoff of 420 eV. Its points began at r²SCAN+rVV10's, and it had no search of its own for other sites or paths.", "RPBE": "Converged in the same way at its own lattice constant (+3.3%), with a cutoff of 420 eV. Its points began at r²SCAN+rVV10's, and it had no search of its own for other sites or paths.", "search": "The learned potential PET-OMat-S v1.0.0, corrected to this case's 22 r²SCAN+rVV10 points, proposed the structures. From 7 unlike places it found 1 site and traced 2 paths between sites, and 2 exchanges with one surface atom, of which DFT followed the lowest if it came within about 0.6 eV of the hops. Every energy here is DFT's, but which sites a saddle joins, and the stability of each point in other directions, rest on that corrected potential.", "left_out": "The energies have no zero-point or thermal part, and no spin–orbit coupling. The cell is neutral, and the surface has no defects but those named."}, "known_errors": ["Against 87 measured barriers on flat faces, mostly of metals, r²SCAN+rVV10's median error is 26% (0.08 eV), more often too high than too low, which misses our mark of 20%. Between cases that share an adatom or a substrate and differ by over 0.1 eV, it has the right order in 169 of 186 pairs, with a mean error of 47% of the mean difference. The measurements have errors too, and those of different laboratories sometimes differ severalfold. On the 67 that all three have, the median errors are 25% in r²SCAN+rVV10, 26% in PBEsol and 19% in RPBE.", "Against 26 measured adsorption energies of metal atoms, nearly all on metals, r²SCAN+rVV10's median error is 26% (0.53 eV; always guessing the measured median gives 15%), and it binds too strongly in 21. That misses our mark of 10%.", "A harder search from other starts, begun on another potential, was made for 24 random cases of this sort. It changed none of 31 barriers by over 0.03 eV, and 2 more had a value in only one of the searches. Rearranged structures are only met by chance, and it met one over 0.1 eV below the usual search's lowest in 1 of those cases. In one its lowest site was 1.6 eV (20%) higher.", "In 15 random cases on flat metals, two more layers with a finer k-mesh and more vacuum changed barriers by a mean of 0.01 eV (2% of their mean size) and at most 0.03 eV, and adsorption energies by a mean of 0.04 eV (1% or less of their mean size) and at most 0.14 eV. In 1 case the larger cell gave no barrier. In one more the two cells' lowest sites were unlike structures, 2.8 eV apart.", "In 11 random cases on flat metals, a wider cell changed barriers by a mean of 0.01 eV (3% of their mean size) and at most 0.07 eV, and adsorption energies by a mean of 0.04 eV (1% of their mean size) and at most 0.11 eV. In one more the two cells' lowest sites were unlike structures, 1.1 eV apart."], "meanings": "An adsorption energy is from the clean slab and the free atom, and is negative where the atom binds. A barrier for hopping is the highest saddle on the lowest route that was found from the adatom's lowest site to a copy of it, less that site's energy. A structure counts as rearranged, and not as a site, if an atom of the slab has left its place, or if the adatom lies over 2 Å below where it would touch the slab from above (by covalent radii). In an exchange the adatom takes a surface atom's place, and that atom becomes the adatom. Its barrier also counts from the lowest site.", "energies_eV": {"barrier for hopping, in the easiest direction": {"r²SCAN+rVV10": 0.175, "PBEsol": 0.201, "RPBE": 0.157}, "barrier for hopping, in any other direction": {"r²SCAN+rVV10": 0.96, "PBEsol": 1.126, "RPBE": 0.845}, "barrier for exchange with a surface atom": {"r²SCAN+rVV10": 0.18, "PBEsol": 0.195, "RPBE": 0.109}, "adsorption energy": {"r²SCAN+rVV10": -2.594, "PBEsol": -2.885, "RPBE": -1.929}}, "agreement_between_methods": ["The barrier for hopping spans 0.044 eV among these 3 methods, or 25% of their mean size.", "The adsorption energy spans 0.956 eV among these 3 methods, or 39% of their mean size.", "Of the easiest hop and exchange, exchange is lower in RPBE, while the two lie within 0.02 eV in r²SCAN+rVV10 and PBEsol.", "They agree on the sign of each energy that more than one of them gives."], "rates_per_second": {"about": "At 25, 100, 250 and 400 °C, for crossing one copy of that saddle from the site that its barrier counts from, by transition-state theory with no tunnelling or recrossing. Every method takes r²SCAN+rVV10's prefactors, which treat the adatom alone, on a held slab, as a quantum harmonic oscillator. The prefactors haven't been checked against measurements, and an error of 0.1 eV in a barrier changes a rate 49-fold at 25 °C and 5.6-fold at 400 °C.", "hopping, in the easiest direction": {"prefactor": "1.8e12, 1.8e12, 1.8e12, 1.8e12 (from vibrations of 2.2, 3.9 and 4.3 THz at the site, and 4.0 and 5.1 THz across the saddle)", "note": "The barrier is under 3 kT from 400 °C in RPBE. The motion is then no longer by separate hops, and the rate is only a scale.", "r²SCAN+rVV10": "2.0e9, 8.0e9, 3.8e10, 9.0e10", "PBEsol": "7.4e8, 3.6e9, 2.1e10, 5.8e10", "RPBE": "4.1e9, 1.4e10, 5.7e10, 1.2e11", "fastest_over_slowest": "5.5, 3.9, 2.7, 2.1"}, "hopping, in any other direction": {"prefactor": "2.9e12, 2.9e12, 2.9e12, 2.9e12 (from vibrations of 2.2, 3.9 and 4.3 THz at the site, and 2.9 and 4.5 THz across the saddle)", "r²SCAN+rVV10": "1.7e-4, 3.2e-1, 1.6e3, 1.9e5", "PBEsol": "2.7e-7, 1.8e-3, 4.1e1, 1.1e4", "RPBE": "1.5e-2, 1.1e1, 2.1e4, 1.4e6", "fastest_over_slowest": "5.6e4, 6.2e3, 5.1e2, 1.3e2"}, "exchange with a surface atom": {"prefactor": "1.8e12, 1.8e12, 1.8e12, 1.8e12 (assumed to be that for hopping in the easiest direction, so these rates may be tenfold off or more)", "note": "The barrier is under 3 kT from 250 °C in RPBE. The motion is then no longer by separate hops, and the rate is only a scale.", "r²SCAN+rVV10": "1.7e9, 6.8e9, 3.4e10, 8.3e10", "PBEsol": "9.3e8, 4.3e9, 2.4e10, 6.4e10", "RPBE": "2.6e10, 6.2e10, 1.6e11, 2.8e11", "fastest_over_slowest": "28, 15, 6.7, 4.4"}}, "routes_in_r²SCAN+rVV10": {"barrier for hopping, in the easiest direction": "The route runs along the close-packed rows. On the corrected potential the route has 1 move, of 2.9 Å, and advances by (2.9, 0.0) Å.", "barrier for hopping, in any other direction": "The route runs across the close-packed rows. On the corrected potential the route has 1 move, of 4.1 Å, and advances by (0.0, -4.1) Å.", "barrier for exchange with a surface atom": "On the corrected potential the Ag atom that is pushed out ends 4.9 Å from where the adatom was, across the close-packed rows."}, "sites_and_saddles_in_r²SCAN+rVV10": {"lowest site": {"place": "a hollow of the trough", "nearest_neighbours_A": "1 Ag at 2.67, 4 Ag at 2.77", "height_over_the_clean_slab's_outermost_atom_A": 1.21, "most_displaced_atom_of_the_slab": "Ag, by 0.14 Å", "adatom's_Bader_charge_e": 0.62, "adatom's_Hirshfeld_moment_muB": 4.89, "cell's_moment_muB": 5.12, "change_in_the_work_function_eV": -0.13, "atoms_around_the_adatom_A": "Mn 0.00 0.00 0.00; Ag 0.00 0.00 -2.67; Ag -1.43 2.06 -1.18; Ag -1.43 -2.06 -1.18; Ag 1.43 -2.06 -1.18; Ag 1.43 2.06 -1.18; Ag -2.88 0.00 -2.51; Ag 2.88 0.00 -2.51"}, "saddle of the hop in the easiest direction": {"energy_over_the_lowest_site_eV": 0.175, "place": "a long bridge, in the trough", "nearest_neighbours_A": "2 Ag at 2.58, 1 Ag at 2.82, 1 Ag at 2.83", "height_over_the_clean_slab's_outermost_atom_A": 1.16, "most_displaced_atom_of_the_slab": "Ag, by 0.27 Å", "adatom's_Bader_charge_e": 0.62, "adatom's_Hirshfeld_moment_muB": 4.9, "cell's_moment_muB": 5.1, "change_in_the_work_function_eV": -0.15, "adatom's_rough_share_of_the_motion_along_the_path": 0.91, "atoms_around_the_adatom_A": "Mn 0.00 0.00 0.00; Ag 0.00 2.31 -1.16; Ag 0.00 -2.31 -1.16; Ag -1.42 0.00 -2.44; Ag 1.42 0.00 -2.44; Ag -2.84 2.05 -1.13; Ag -2.84 -2.05 -1.13; Ag 2.84 2.05 -1.13; Ag 2.84 -2.05 -1.13"}, "saddle of the hop in another direction": {"energy_over_the_lowest_site_eV": 0.96, "place": "a short bridge, on a row", "nearest_neighbours_A": "2 Ag at 2.61", "height_over_the_clean_slab's_outermost_atom_A": 2.12, "most_displaced_atom_of_the_slab": "Ag, by 0.06 Å", "adatom's_Bader_charge_e": 0.5, "adatom's_Hirshfeld_moment_muB": 5.21, "cell's_moment_muB": 5.44, "change_in_the_work_function_eV": -0.29, "adatom's_rough_share_of_the_motion_along_the_path": 0.98, "atoms_around_the_adatom_A": "Mn 0.00 0.00 0.00; Ag -1.49 0.01 -2.13; Ag 1.50 0.01 -2.13; Ag 0.00 -2.03 -3.43; Ag 0.00 2.04 -3.44; Ag -1.44 -4.07 -2.12; Ag 1.44 -4.07 -2.12; Ag -4.33 0.01 -2.11; Ag -1.44 4.08 -2.12; Ag 4.33 0.01 -2.11; Ag 1.44 4.08 -2.12"}, "saddle of the exchange": {"energy_over_the_lowest_site_eV": 0.18, "nearest_neighbours_A": "1 Ag at 2.62, 1 Ag at 2.65, 1 Ag at 2.68, 1 Ag at 2.89, 1 Ag at 2.94", "height_over_the_clean_slab's_outermost_atom_A": 0.95, "most_displaced_atom_of_the_slab": "Ag, by 0.89 Å", "adatom's_Bader_charge_e": 0.65, "adatom's_Hirshfeld_moment_muB": 4.78, "cell's_moment_muB": 4.9, "change_in_the_work_function_eV": -0.1, "adatom's_rough_share_of_the_motion_along_the_path": 0.44, "atoms_around_the_adatom_A": "Mn 0.00 0.00 0.00; Ag -0.53 -2.51 -0.53; Ag 1.01 0.36 -2.42; Ag -0.49 2.46 -0.95; Ag -1.86 0.29 -2.19; Ag 2.23 -1.68 -0.91; Ag 2.36 2.31 -0.93; Ag -3.28 -1.76 -0.91; Ag -0.47 -1.73 -3.71; Ag -3.34 2.36 -0.94"}, "end of the exchange": {"nearest_neighbours_A": "2 Ag at 2.78, 1 Ag at 2.79, 1 Ag at 2.81, 1 Ag at 2.82, 2 Ag at 2.87, 1 Ag at 2.90", "height_over_the_clean_slab's_outermost_atom_A": -0.03, "most_displaced_atom_of_the_slab": "Ag, by 2.75 Å, with its neighbours 1 Ag at 2.69, 1 Mn at 2.78, 1 Ag at 2.78, 1 Ag at 2.80, 1 Ag at 2.83 Å", "place": "in the place of the atom that it pushed out", "adatom's_Bader_charge_e": 0.75, "adatom's_Hirshfeld_moment_muB": 4.6, "cell's_moment_muB": 4.74, "change_in_the_work_function_eV": -0.08, "atoms_around_the_adatom_A": "Mn 0.00 0.00 0.00; Ag 1.43 2.00 -1.29; Ag -1.41 -2.04 1.27; Ag -1.43 2.00 -1.30; Ag 0.01 -0.02 -2.81; Ag 1.44 -2.06 -1.28; Ag 2.87 -0.03 0.02; Ag -2.87 0.00 0.06; Ag -1.44 -2.07 -1.42; Ag 2.89 -0.04 -2.80; Ag -2.89 -0.02 -2.80; Ag 0.00 4.03 0.02; Ag 0.01 -4.13 0.06"}}, "clean_surface": {"work_function_eV": {"r²SCAN+rVV10": 4.19, "PBEsol": 4.29, "RPBE": 3.98}, "top_layer's_d_band_centre_from_the_Fermi_level_eV": {"r²SCAN+rVV10": {"Ag": -4.32}}}, "free_atom": {"moment_muB": {"r²SCAN+rVV10": 5.0, "PBEsol": 5.0, "RPBE": 5.0}}, "run_times": ["r²SCAN+rVV10 relaxation of a bulk metal in the DFT code (1 atoms): 8 s on 8 vCPUs (AMD EPYC).", "r²SCAN+rVV10 relaxation of a clean slab (84 atoms): 518 s on 16 vCPUs (AMD EPYC).", "search for sites and paths on the learned potential PET-OMat-S v1.0.0 (85 atoms): 70 s on 8 vCPUs (AMD EPYC).", "r²SCAN+rVV10 single points that steer the search in the DFT code, 6 runs (85 atoms): 13 to 24 s each on one H100.", "search for sites and paths on the learned potential PET-OMat-S v1.0.0, corrected to the DFT points so far, 3 runs (85 atoms): 90 to 222 s each on 8 vCPUs (AMD EPYC, Intel Xeon).", "r²SCAN+rVV10 points that settle a minimum, and its search for lower states, in the DFT code, 2 runs (85 atoms): 40 s each on one H100.", "r²SCAN+rVV10 points that settle a saddle, and its search for lower states, in the DFT code, 4 runs (85 atoms): 52 to 57 s each on one H100.", "r²SCAN+rVV10 single point of a clean slab, with the search for lower states, in the DFT code (84 atoms): 33 s on one H100.", "r²SCAN+rVV10 states of a free atom in the DFT code (1 atoms): 39 s on 8 vCPUs (AMD EPYC).", "r²SCAN+rVV10 single points for the adatom's vibrations in the DFT code, 3 runs (85 atoms): 54 to 60 s each on one H100.", "PBEsol relaxation of a bulk metal in the DFT code (1 atoms): 8 s on 8 vCPUs (AMD EPYC).", "PBEsol relaxation of a clean slab, 2 runs (84 atoms): 24 to 316 s each on 16 vCPUs (AMD EPYC).", "PBEsol single point of a clean slab, with the search for lower states, in the DFT code (84 atoms): 492 s on 16 vCPUs (AMD EPYC).", "PBEsol states of a free atom in the DFT code (1 atoms): 10 s on 8 vCPUs (AMD EPYC).", "PBEsol points that settle a minimum, and its search for lower states, in the DFT code (85 atoms): 32 s on one H100.", "PBEsol points that settle a saddle, and its search for lower states, in the DFT code, 4 runs (85 atoms): 38 to 61 s each on one H100.", "RPBE relaxation of a bulk metal in the DFT code (1 atoms): 8 s on 8 vCPUs (AMD EPYC).", "RPBE relaxation of a clean slab, 2 runs (84 atoms): 24 to 328 s each on 16 vCPUs (AMD EPYC).", "RPBE single point of a clean slab, with the search for lower states, in the DFT code (84 atoms): 362 s on 16 vCPUs (AMD EPYC).", "RPBE states of a free atom in the DFT code (1 atoms): 13 s on 8 vCPUs (AMD EPYC).", "RPBE points that settle a minimum, and its search for lower states, in the DFT code (85 atoms): 31 s on one H100.", "RPBE points that settle a saddle, and its search for lower states, in the DFT code, 4 runs (85 atoms): 39 to 71 s each on one H100."]}